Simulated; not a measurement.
{"material": "Ca5Pb3", "space_group": "P6_3/mcm (193)", "method": "Plane-wave PAW DFT in our DFT code, on a perfect, fully ordered crystal, which may really be disordered, or stable only at another pressure or temperature. The main method, r²SCAN, relaxed it at 0 K within its space group, and searched its primitive cell for a lower electronic or magnetic state. Its Fermi surface is in r²SCAN, PBEsol, LAK (the meta-GGA of Lebeda, Aschebrock and Kümmel), HSE06 and r²SCAN with spin–orbit coupling, all from that structure and any moments, with no further search. Spin–orbit coupling is left out unless it's named. The interpolated bands were cut into sheets at a row of energies, for a thermal mean at 295 K, and Chambers's formula was summed over the electrons' semiclassical orbits on them, without magnetic breakdown. Except in any section on phonons, the scattering isn't calculated. Every state is assumed to have either the same mean free path λ or the same relaxation time, whose size then cancels from the weak-field Hall coefficient. In LAK and r²SCAN with spin–orbit coupling the sheets are the program's coarser ones, since the run with the usual ones failed. The Hall tensors for assumed scattering in LAK and r²SCAN with spin–orbit coupling, at 295 K, and any bands' parts of them, come instead from further runs, in which our own code summed the weak-field limit of Chambers's formula over the sheets' triangles, with no orbits. Those sheets were cut at the usual accuracy.", "definitions": "The Hall tensor R is that of E = (R B) × J, and is negative for electrons. Its mean is a third of its trace. The Hall density is 1/|eR|, from that mean, and counts the carriers only for a single round pocket. ρλ is the resistivity times an equal path, and its mean is that of the mean conductivity. The Hall mobility is the size of the mean R over the mean resistivity, so in an anisotropic metal it mixes directions. It's left out where the anisotropy is extreme, or puts it above the mobility for every choice of axes. The ballistic conductance is per area of the named plane. x lies along a, y in the plane of a and b, and z at right angles to both.", "tests": "Our tests, as shares of a Hall tensor's largest component (or of 0.5e-10 m³/C, if that is more), for assumed scattering: in the main method, finer meshes and sheets moved about 4,000 metals' tensors at 0 K by a median 0.3%, about one in 100 by over 10%, and the worst by 56%. Our own sum over the triangles stands in for the orbits where the usual sheets failed, where ρλ differs over tenfold between directions, or where the tensors at 0 and 295 K lie very far apart. In PBEsol, VASP with BoltzTraP2 repeated 131 cells of up to 8 atoms within a median 2.5% for equal paths and 5% for equal times, though a tenth were over about 20% off, and the worst 73%. The finer settings moved the mean transverse magnetoresistance at 100 T nm by a median 0.3% of itself and up to 20%, where it's over 0.001%. HSE06's k-mesh is twice as coarse as the others', and neither it nor the phonons' meshes were tested.", "lab_check": "Our Hall coefficients missed their lab check, which was fixed beforehand for equal paths. In 15 nonmagnetic compounds at room temperature, two of them silicides and none an aluminide, the main method's differed from the measured ones by a median 59%, with one sign wrong, and 5 of 14 elements' signs were wrong too. For equal times the compounds' differed by 57%, with no sign wrong. With the phonons' own scattering they differed by 39%, with no sign wrong, in the 14 that gave a value. Most of the measurements are of films or were read off figures, and three doubtful ones were left out. Other studies of three of our worst misses, which we looked for only afterwards, differ from those used by up to tenfold and lie nearer to ours, so these figures may overstate our errors up to twofold.", "series": ["The Ca–Pb system: Hall coefficients", "Crystals in P6_3/mcm with 6 Pb and 4+6 X in the primitive cell: Hall coefficients"], "doubts": ["Some of these results are doubtful; see the notes after them."], "with_the_phonons'_scattering": "Its phonons weren't calculated, so its stability is unchecked too.", "Hall_coefficient_at_295_K_for_assumed_scattering_1e-10_m3_C": {"r²SCAN": {"equal_mean_free_paths": {"field along a": -1.78, "field along c": -32.8, "mean": -12.1}, "equal_relaxation_times": {"field along a": -5.06, "field along c": -25.2, "mean": -11.8}}, "PBEsol": {"equal_mean_free_paths": {"field along a": 1.97, "field along c": -31.7, "mean": -9.24}, "equal_relaxation_times": {"field along a": -1.43, "field along c": -29.5, "mean": -10.8}}, "LAK": {"equal_mean_free_paths": {"field along a": 0.091, "field along c": -32.0, "mean": -10.6}, "equal_relaxation_times": {"field along a": -2.87, "field along c": -24.0, "mean": -9.93}}, "HSE06": {"equal_mean_free_paths": {"field along a": -0.986, "field along c": -36.4, "mean": -12.8}, "equal_relaxation_times": {"field along a": -2.47, "field along c": -24.6, "mean": -9.84}}, "r²SCAN with spin–orbit coupling": {"equal_mean_free_paths": {"field along a": -11.6, "field along c": -0.32, "mean": -7.85}, "equal_relaxation_times": {"field along a": -20.3, "field along c": 10.3, "mean": -10.1}}}, "its_mean_for_equal_paths": {"sign": "All 5 methods with a value have it negative, though they share that assumption.", "range_across_methods_1e-10_m3_C": 4.95, "as_percent_of_their_mean_size": 47.0}, "from_that_mean": {"r²SCAN": {"sign": "as of electrons", "Hall_density_1e22_per_cm3": 0.515, "Hall_density_per_atom": 0.171, "Hall_mobility_for_each_nm_of_path_cm2_V_s": 3.46}, "PBEsol": {"sign": "as of electrons", "Hall_density_1e22_per_cm3": 0.676, "Hall_density_per_atom": 0.224, "Hall_mobility_for_each_nm_of_path_cm2_V_s": 2.65}, "LAK": {"sign": "as of electrons", "Hall_density_1e22_per_cm3": 0.589, "Hall_density_per_atom": 0.195, "Hall_mobility_for_each_nm_of_path_cm2_V_s": 3.11}, "HSE06": {"sign": "as of electrons", "Hall_density_1e22_per_cm3": 0.488, "Hall_density_per_atom": 0.162, "Hall_mobility_for_each_nm_of_path_cm2_V_s": 3.77}, "r²SCAN with spin–orbit coupling": {"sign": "as of electrons", "Hall_density_1e22_per_cm3": 0.796, "Hall_density_per_atom": 0.264, "Hall_mobility_for_each_nm_of_path_cm2_V_s": 1.58}}, "by_band_in_r²SCAN_for_equal_paths": {"about": "The bands near the Fermi level, upwards in energy, but for those with next to no part. Two that a screw axis sticks together on a face of the zone count as one.", "bands": [{"percent_of_the_conductivity": 59.4, "part_of_the_mean_Hall_coefficient_1e-10_m3_C": 9.23}, {"percent_of_the_conductivity": 40.6, "part_of_the_mean_Hall_coefficient_1e-10_m3_C": -21.4}]}, "magnetoresistance": {"about": "The rise of the resistivity in a field, in % and to no finer than 0.001, for equal paths. It depends only on the field times the path. A mean is over fields and currents along x, y and z. These values have no lab check.", "transverse_mean": {"r²SCAN": {"100 T nm": 2.7, "1000 T nm": 57.0}, "PBEsol": {"100 T nm": 3.1, "1000 T nm": 65.0}, "LAK": {"100 T nm": 2.9, "1000 T nm": 60.0}, "HSE06": {"100 T nm": 2.6, "1000 T nm": 58.0}, "r²SCAN with spin–orbit coupling": {"100 T nm": 2.9, "1000 T nm": 64.0}}, "longitudinal_mean": {"r²SCAN": {"100 T nm": 1.1, "1000 T nm": 12.0}, "PBEsol": {"100 T nm": 1.3, "1000 T nm": 16.0}, "LAK": {"100 T nm": 1.1, "1000 T nm": 15.0}, "HSE06": {"100 T nm": 1.1, "1000 T nm": 12.0}, "r²SCAN with spin–orbit coupling": {"100 T nm": 0.69, "1000 T nm": 12.0}}, "in_r²SCAN_at_100_T_nm": {"field along x": {"current along x": 1.5, "current along y": 3.7, "current along z": 2.8}, "field along y": {"current along x": 3.7, "current along y": 1.5, "current along z": 2.8}, "field along z": {"current along x": 1.7, "current along y": 1.7, "current along z": 0.21}}}, "Fermi_surface": {"r²SCAN": {"rho_lambda_1e-16_ohm_m2": {"along a": 72.2, "along c": 17.2, "mean": 35.0}, "mean_speed_1e5_m_s": 2.61, "ballistic_conductance_1e15_S_m2": {"(0001)": 0.33, "(10-10)": 0.13, "(11-20)": 0.129, "(10-11)": 0.272}}, "PBEsol": {"rho_lambda_1e-16_ohm_m2": {"along a": 65.3, "along c": 18.0, "mean": 34.8}, "mean_speed_1e5_m_s": 2.36, "ballistic_conductance_1e15_S_m2": {"(0001)": 0.321, "(10-10)": 0.141, "(11-20)": 0.14, "(10-11)": 0.268}}, "LAK": {"rho_lambda_1e-16_ohm_m2": {"along a": 66.0, "along c": 17.3, "mean": 34.1}, "mean_speed_1e5_m_s": 2.68, "ballistic_conductance_1e15_S_m2": {"(0001)": 0.332, "(10-10)": 0.141, "(11-20)": 0.14, "(10-11)": 0.276}}, "HSE06": {"rho_lambda_1e-16_ohm_m2": {"along a": 72.0, "along c": 16.5, "mean": 33.9}, "mean_speed_1e5_m_s": 3.23, "ballistic_conductance_1e15_S_m2": {"(0001)": 0.344, "(10-10)": 0.132, "(11-20)": 0.13, "(10-11)": 0.283}}, "r²SCAN with spin–orbit coupling": {"rho_lambda_1e-16_ohm_m2": {"along a": 75.2, "along c": 29.7, "mean": 49.8}, "mean_speed_1e5_m_s": 1.74, "ballistic_conductance_1e15_S_m2": {"(0001)": 0.205, "(10-10)": 0.115, "(11-20)": 0.113, "(10-11)": 0.178}}}, "at_0_K": {"Hall_coefficient_1e-10_m3_C": {"r²SCAN": {"equal_mean_free_paths": {"field along a": -2.87, "field along c": -43.3, "mean": -16.4}, "equal_relaxation_times": {"field along a": -2.94, "field along c": -24.2, "mean": -10.0}}, "r²SCAN with spin–orbit coupling": {"equal_mean_free_paths": {"field along a": 1.21, "field along c": 11.2, "mean": 4.54}, "equal_relaxation_times": {"field along a": -15.7, "field along c": 2.22, "mean": -9.71}}}, "largest_change_of_a_component_with_finer_meshes_and_sheets_in_r²SCAN": {"equal_mean_free_paths": {"1e-10_m3_C": 0.022, "percent_of_the_largest_component": 0.1}, "equal_relaxation_times": {"1e-10_m3_C": 0.023, "percent_of_the_largest_component": 0.1}}}, "copper_calculated_likewise": {"Hall_coefficient_at_295_K_1e-10_m3_C": {"with_the_phonons'_scattering": {"r²SCAN": -0.399, "PBEsol": -0.389, "RPBE": -0.477}, "equal_mean_free_paths": {"r²SCAN": -0.357, "PBEsol": -0.358, "LAK": -0.35, "HSE06": -0.375}, "equal_relaxation_times": {"r²SCAN": -0.452, "PBEsol": -0.453, "LAK": -0.444, "HSE06": -0.472}}, "transverse_magnetoresistance_at_100_T_nm_percent": {"r²SCAN": 0.027, "PBEsol": 0.027, "LAK": 0.027, "HSE06": 0.028}}, "structure_in_r²SCAN": {"conventional_cell": {"lengths_A": [9.4178, 9.4178, 6.9088], "angles_deg": [90.0, 90.0, 120.0]}, "primitive_vectors_A": [[9.4178, 0.0, 0.0], [-4.7089, 8.1561, 0.0], [0.0, 0.0, 6.9088]], "fractional_sites": [["Ca", 0.3333, 0.6667, 0.0], ["Ca", 0.6667, 0.3333, 0.5], ["Ca", 0.6667, 0.3333, 0.0], ["Ca", 0.3333, 0.6667, 0.5], ["Ca", 0.2718, 0.0, 0.25], ["Ca", 0.0, 0.2718, 0.25], ["Ca", 0.7282, 0.7282, 0.25], ["Ca", 0.7282, 0.0, 0.75], ["Ca", 0.0, 0.7282, 0.75], ["Ca", 0.2718, 0.2718, 0.75], ["Pb", 0.6161, 0.0, 0.25], ["Pb", 0.0, 0.6161, 0.25], ["Pb", 0.3839, 0.3839, 0.25], ["Pb", 0.3839, 0.0, 0.75], ["Pb", 0.0, 0.3839, 0.75], ["Pb", 0.6161, 0.6161, 0.75]]}, "notes_on_the_results": {"doubts": ["In HSE06 the program warned of a possible lower state, with a gap or unpaired spins, though true metals can get that warning too. None was searched for.", "In r²SCAN its ρλ differs 4.2-fold between directions, so a polycrystal's Hall coefficient can lie far from this mean.", "In r²SCAN with spin–orbit coupling the Hall tensor's terms change sharply with energy, which our row of energies may not resolve, so at 295 K it may be 10% off or more."]}, "run_times": ["r²SCAN relaxation of the crystal, with a search for lower electronic states, in our DFT code (16 atoms): 287 s on 32 vCPUs (Intel Xeon).", "r²SCAN Fermi sheets at 295 K, with their orbits in a magnetic field, in our DFT code (16 atoms): 600 s on 16 vCPUs (AMD EPYC 9755).", "r²SCAN Fermi sheets at 0 K, with their orbits in a magnetic field, in our DFT code, 2 runs (16 atoms): 32 to 79 s each on 16 vCPUs (AMD EPYC, Intel Xeon).", "PBEsol Fermi sheets at 295 K, with their orbits in a magnetic field, in our DFT code (16 atoms): 470 s on 16 vCPUs (Intel Xeon).", "LAK Fermi sheets at 295 K, with their orbits in a magnetic field, in our DFT code, in which at least one calculation stopped for want of memory: 63 s on 16 vCPUs (AMD EPYC).", "LAK Fermi sheets at 295 K, with their orbits in a magnetic field, in our DFT code (16 atoms): 109 s on 16 vCPUs (Intel Xeon).", "HSE06 Fermi sheets at 295 K, with their orbits in a magnetic field, in our DFT code (16 atoms): 268 s on 16 vCPUs (Intel Xeon).", "r²SCAN with spin–orbit coupling Fermi sheets at 295 K, with their orbits in a magnetic field, in our DFT code, in which at least one calculation stopped for want of memory: 472 s on 16 vCPUs (AMD EPYC).", "r²SCAN with spin–orbit coupling Fermi sheets at 295 K, with their orbits in a magnetic field, in our DFT code (16 atoms): 273 s on 16 vCPUs (Intel Xeon).", "r²SCAN with spin–orbit coupling Fermi sheets at 0 K, with their orbits in a magnetic field, in our DFT code (16 atoms): 130 s on 16 vCPUs (Intel Xeon).", "LAK Fermi sheets at 295 K, for the sum over their triangles, in our DFT code (16 atoms): 254 s on 16 vCPUs (Intel Xeon).", "r²SCAN with spin–orbit coupling Fermi sheets at 295 K, for the sum over their triangles, in our DFT code (16 atoms): 1,346 s on 16 vCPUs (Intel Xeon)."]}